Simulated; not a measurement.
{"formula": "LaRu2", "space_group": "Fd-3m", "property": "relaxed structure and ground state", "method": {"name": "BLYP", "program": "dft", "in_general": "The crystal is relaxed with density functional theory in a plane-wave PAW code, using BLYP, a GGA functional, with spin. DFT starts from a learned potential's guess (PET-MAD or PET-OMat) where that lies near the starting structure, and from the starting structure too where the guess goes far. A few collinear magnetic orders are tried wherever a moment survives, and the relaxation keeps the starting symmetry unless such an order lowers it. All this is at 0 K, for perfectly ordered crystals, without zero-point energy, spin–orbit coupling, a Hubbard U or long-range dispersion forces."}, "structure": {"origin_choice": 2, "cell": {"a": 7.857}, "sites": [["La", "8a", 0.125, 0.125, 0.125], ["Ru", "16d", 0.5, 0.5, 0.5]], "relaxed_in": "BLYP", "starting_structure": "a measured one from the Crystallography Open Database", "before_relaxation": {"space_group": "Fd-3m", "origin_choice": 2, "cell": {"a": 7.71}, "sites": [["La", "8a", 0.125, 0.125, 0.125], ["Ru", "16d", 0.5, 0.5, 0.5]]}}, "values": {"volume_Å3_per_atom": 20.21, "density_g_per_cm3": 9.34, "formation_energy_eV_per_atom": -0.186, "band_gap_eV": 0.0, "magnetic_order": "none"}, "measured": ["Measured at an unlisted temperature: a = 7.710 Å (Dewees et al., Journal of the Less-Common Metals 86, L9, 1982; COD 1523459). The relaxed volume is 5.8% larger."], "notes_on_the_results": {"notes": ["Relaxed LaRu₂: space group Fd-3m, 6 atoms in the primitive cell, 20.21 Å³ per atom, 9.34 g/cm³", "Neighbours: La has 12 Ru at 3.26 Å and 4 La at 3.40 Å. Ru has 6 Ru at 2.78 Å and 6 La at 3.26 Å [icosahedron].", "Formation energy: −0.186 eV per atom, from double hcp La (space group P6_3/mmc) and hcp Ru (space group P6_3/mmc).", "Magnetism: no moments. No lower state came from starting with parallel or opposed spins.", "Band gap (BLYP): none, so it is a metal. The density of states at the Fermi level, averaged over about 0.1 eV, is 1.31 per eV per atom."]}, "run_times": {"this_calculation": ["BLYP single point, 16 runs: from 3 s (6 atoms, 7×7×7 k-mesh, light settings) to 15 s (6 atoms, 7×7×7 k-mesh, spin-polarised, light settings) on 4 vCPUs, summing to 2.0 min.", "BLYP single point (12 atoms, 216 k-points, spin-polarised, light settings): 15 s on 16 vCPUs (AMD EPYC).", "BLYP relaxation (6 atoms, 7×7×7 k-mesh, 5 steps): 5 s on 4 vCPUs (AMD EPYC).", "BLYP single point with band energies (6 atoms, 7×7×7 k-mesh, bands at 72 k-points): 4 s on 4 vCPUs (AMD EPYC).", "Together these used 13 vCPU-minutes."]}}